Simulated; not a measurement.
{"formula": "Nb2V4Ga3C3", "space_group": "C2/c", "property": "plasma frequency and Fermi velocity", "method": {"name": "r²SCAN", "program": "The DFT code and BoltzTraP2 26.3.1", "known_error": "In our tests on 28 metals, its plasma frequencies missed the measured ones by 13% in the median and were mostly too high, most of all in the magnets Fe and FeSn, at 1.7 and 2.6 times the measured."}, "notes": ["BoltzTraP2 interpolated the bands from 1469 irreducible k-points. The sums over the Fermi surface are at 300 K, without spin–orbit coupling. The plasma frequency is Drude's, unscreened. All electrons are taken to have one mean free path λ, which isn't calculated. Correlations that make electrons heavier are left out."], "structure": {"cell": {"a": 8.998, "b": 5.197, "c": 13.251, "beta": 103.21}, "sites": [["Nb", "8f", 0.0486, 0.0822, 0.9006], ["V", "8f", 0.1111, 0.4145, 0.082], ["V", "8f", 0.2235, 0.418, 0.418], ["Ga", "4e", 0, 0.5231, 0.25], ["Ga", "8f", 0.197, 0.1133, 0.2507], ["C", "4c", 0.25, 0.25, 0], ["C", "8f", 0.0846, 0.2537, 0.4999]], "relaxed_in": "r²SCAN", "starting_structure": "a calculated one from the Open Quantum Materials Database"}, "values": {"plasma_frequency_eV": 3.01, "rms_fermi_velocity_1e5_m_per_s": 2.76, "resistivity_times_mean_free_path_1e-16_ohm_m2": 16.4, "lowest_plasma_frequency_eV": 1.83, "highest_plasma_frequency_eV": 3.46, "resistivity_times_mean_free_path_along_best_axis_1e-16_ohm_m2": 12.8, "resistivity_times_mean_free_path_along_worst_axis_1e-16_ohm_m2": 37.0}, "ground_state": {"method": "r²SCAN", "program": "dft", "energy_above_hull_meV_per_atom": 3, "magnetic_order": "none"}, "notes_on_the_results": {"notes": ["The plasma frequency is 3.46 eV at 3° from a, 3.45 along b and 1.83 at 3° from the normal to the ab plane, with a root mean square of 3.01. On their own k-mesh, these sums have 0.57 states per eV and atom at the Fermi level.", "The resistivity times λ is 12.8 × 10⁻¹⁶ Ω m² along b, 12.9 at 2° from a and 37.0 at 2° from the normal to the ab plane, with a harmonic mean of 16.4."]}, "run_times": {"this_property": ["r²SCAN single point with band energies, 8 runs (24 atoms, 160 k-points): from 30 s (bands at 70 k-points) to 1.7 min (bands at 734 k-points) on 16 vCPUs, summing to 8.2 min.", "BoltzTraP2, band interpolation and Boltzmann transport, 4 runs (24 atoms): from 3 s (11 bands, 70 irreducible k-points) to 13 s (12 bands, 1,469 irreducible k-points) on 4 vCPUs (AMD EPYC), summing to 24 s.", "Together these used 2.2 vCPU-hours."]}}